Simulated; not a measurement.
{"formula": "Ti", "space_group": "P6/mmm", "property": "dilute substitutional solute", "of": {"solute": "Si"}, "method": {"name": "r²SCAN supercell, relaxed in a fixed cell and corrected for its strain", "program": "dft", "known_error": "In pure non-magnetic metals, plain r²SCAN missed 22 measured heats of solution by 0.13 eV on average and up to 0.5, 32 changes of volume by 0.6 Å³ and up to 3.8, with transition metals' the worst, and 18 bindings with a vacancy by 0.07 eV and up to 0.2, and all three heats at saturation were 0.3 to 0.7 eV too high; no magnet was checked in this functional."}, "notes": ["An element's sites are numbered in the order in which the structure lists them."], "caution": "The crystal's structure or ground state is in some doubt; see the notes after the results.", "values": {"replaces": "Ti", "site": ["Ti", "2d", "1/3", "2/3", 0.5], "heat_of_solution_from_its_element_eV": -1.2, "heat_of_solution_at_saturation_eV": 0.94, "change_of_volume_Å3_per_solute_atom": -4.8}, "structure": {"cell": {"a": 4.604, "c": 2.802}, "sites": [["Ti", "1a", 0, 0, 0], ["Ti", "2d", "1/3", "2/3", 0.5]], "relaxed_in": "r²SCAN", "starting_structure": "a calculated one from the Materials Project"}, "ground_state": {"method": "r²SCAN", "program": "dft", "energy_above_hull_meV_per_atom": 0, "magnetic_order": "ferrimagnetic", "kind_of_order_is_decided_in_this_method": false}, "notes_on_the_results": {"notes": ["One atom of Si took the place of one of Ti in a ferrimagnetic supercell of 48 atoms that repeats every 9.7 Å, and the atoms were relaxed in the fixed cell. Each of two unlike sites was calculated.", "Its heat of solution on Ti2 is −1.20 eV, counted from Si (space group Fd-3m), so dissolving it gives off heat. The heat would be −1.09 eV on Ti1. At saturation the heat on Ti2 is 0.94 eV, with a chemical potential, counted from the element at 0 K, of −2.14 eV for Si, in equilibrium with solid Ti₂Si (structure by analogy). That heat depends on how stable solid Ti₂Si really is, for which only a predicted structure was used. The higher the heat at saturation, the less dissolves.", "With the Si on Ti2, relaxing moves the nearest atoms: 11 Ti by 0.05 Å inwards on average. The Si ends 0.02 Å off the site, and as nearest neighbours has 11 Ti at 2.62 to 2.95 Å. By the cell's stress and the host's bulk modulus, each atom of Si would shrink the crystal by 4.8 Å³, or 28% of a mean atom's volume. The Si has next to no moment. It changes the crystal's net moment by +0.37 μB.", "On Ti1 the Si would change the volume by −7.8 Å³, and has 14 Ti at 2.78 to 2.98 Å.", "No site between the atoms was calculated. Each cell was relaxed again after the Si had been pushed 0.3 Å off its place, so that no symmetry could hold it. That gained no more than 0.02 eV. A lower form may still have been missed. Zero-point motion and the entropy of vibrations are left out.", "The remaining notes are on the crystal's structure and ground state.", "The magnetic order is undecided, since the lowest states are too close to rank with confidence. DFT often gives a metal weak moments that the real one lacks, so this one's may not be real."]}, "run_times": {"this_property": ["Choice of a supercell: 4 s on 16 vCPUs (AMD EPYC).", "r²SCAN single point (3 atoms, 3,072 k-points, spin-polarised): 35 s on 16 vCPUs (AMD EPYC).", "r²SCAN single point, 4 runs (spin-polarised): from 34 s (3 atoms, 3,072 k-points) to 5.6 min (48 atoms, 192 k-points) on 16 vCPUs (AMD EPYC), summing to 9.4 min.", "r²SCAN relaxation in a fixed cell, 6 runs (48 atoms, 3×3×3 k-mesh, spin-polarised): from 53 s (4 steps) to 4.8 min (5 steps) on 16 vCPUs (AMD EPYC), summing to 15 min.", "Together these used 6.6 vCPU-hours.", "Its runs, timed or not, include those on the perfect crystal, but not any shared ones behind its elements' energies and its competing phases."]}}